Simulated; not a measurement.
{"formula": "La2Y3Sn2", "space_group": "C2/m", "property": "Mössbauer parameters", "of": {"nucleus": "119Sn"}, "method": {"name": "r²SCAN", "program": "dft", "known_error": "In our tests its isomer shifts missed 27 measured ones by 0.12 mm/s on average, and its splittings were typically a quarter off, and too large for tin(II)."}, "notes": ["The parameters are for atoms at rest. Velocities are for the γ ray of 23.87 keV. The splitting has the sign of eQVzz, for the excited level's tabulated quadrupole moment Q of −132 mb (Stone, IAEA, INDC(NDS)-0833, 2021).", "The hyperfine field rests on the calculated magnetic order, leaves out its orbital and dipolar parts, and isn't given as a value. At Sb in Pd₂MnSb it was 15% too large (Phys. Rev. C 13, OSTI 7362589).", "The isomer shift is against CaSnO₃ or SnO₂, from the density at the nucleus by a straight line that is fitted to the measured shifts of 27 sites. How well it ranks similar crystals hasn't been tested.", "Spin–orbit coupling is left out, which can move the gradients at and beside Sn. In our tests it moved some heavy elements' by next to nothing, and Bi's in Bi₂Se₃ by over half.", "The gradients are those of the magnetic state, whose order, uneven filling of the orbitals or slight distortion can give a site a gradient or an asymmetry that the structure's symmetry forbids.", "Where the asymmetry is near 1, the signs and Vzz's axis say little.", "The remaining notes are on the crystal's structure and ground state.", "r²SCAN can give a metal moments that are too large, or that the real one lacks, and can choose the wrong order."], "values": {"sites": {"Sn": {"isomer_shift_mm_per_s": 1.79, "quadrupole_splitting_mm_per_s": -0.59, "Vzz_1e21_V_per_m2": 6.45, "asymmetry": 0.83, "Vzz_axis": "at 86° to its shortest bond (to Y)", "contact_hyperfine_field_T": null}}}, "structure": {"cell": {"a": 12.574, "b": 4.48, "c": 8.966, "beta": 112.98}, "sites": [["La", "4i", 0.3532, 0, 0.197], ["Y", "2a", 0, 0, 0], ["Y", "4i", 0.1241, 0, 0.4428], ["Sn", "4i", 0.3402, 0, 0.785]], "relaxed_in": "r²SCAN", "starting_structure": "a calculated one from the Alexandria database"}, "ground_state": {"method": "r²SCAN", "program": "dft", "energy_above_hull_meV_per_atom": 45, "magnetic_order": "antiferromagnetic"}, "notes_on_the_results": {"notes": ["At Sn the calculation gives a contact hyperfine field of size 6.3 T.", "By Löwdin's projections, Sn's valence shell holds 1.37 s and 3.36 p electrons, of which the p orbital along the axis of Vzz holds 1.09 electrons, and the two across it 1.13 each on average. These counts move charge from anions to cations, so they compare only between sites with like neighbours, and to about 0.03 electron. In our tests an imbalance of under 0.2 electron followed the gradient poorly. In a few test crystals an s electron was worth about +3.6 mm/s of shift, and a p electron −0.4."]}, "run_times": {"this_property": ["r²SCAN single point with electric field gradients, 2 runs (14 atoms, spin-polarised): 6.5 min (225 k-points) and 23 min (480 k-points) on 16 vCPUs (Intel Xeon).", "r²SCAN single point (14 atoms, 225 k-points, spin-polarised): 3.8 min on 16 vCPUs (AMD EPYC).", "Together these used 8.8 vCPU-hours."]}}